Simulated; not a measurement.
{"formula": "Pd3S4", "space_group": "Fd-3m", "property": "plasma frequency and Fermi velocity", "method": {"name": "r²SCAN", "program": "The DFT code and BoltzTraP2 26.3.1", "known_error": "In our tests on 28 metals, its plasma frequencies missed the measured ones by 13% in the median and were mostly too high, most of all in the magnets Fe and FeSn, at 1.7 and 2.6 times the measured."}, "notes": ["BoltzTraP2 interpolated the bands from 84 irreducible k-points. The sums over the Fermi surface are at 300 K, without spin–orbit coupling. The plasma frequency is Drude's, unscreened. All electrons are taken to have one mean free path λ, which isn't calculated. Correlations that make electrons heavier are left out."], "structure": {"origin_choice": 2, "cell": {"a": 10.041}, "sites": [["Pd", "8a", 0.125, 0.125, 0.125], ["Pd", "16d", 0.5, 0.5, 0.5], ["S", "32e", 0.2601, 0.2601, 0.2601]], "relaxed_in": "r²SCAN", "starting_structure": "a calculated one from the Alexandria database"}, "values": {"plasma_frequency_eV": 1.89, "rms_fermi_velocity_1e5_m_per_s": 2.99, "resistivity_times_mean_free_path_1e-16_ohm_m2": 43.7}, "ground_state": {"method": "r²SCAN", "program": "dft", "energy_above_hull_meV_per_atom": 89, "magnetic_order": "none"}, "notes_on_the_results": {"notes": ["On their own k-mesh, these sums have 0.28 states per eV and atom at the Fermi level."]}, "run_times": {"this_property": ["r²SCAN single point with band energies, 2 runs (14 atoms, 6×6×6 k-mesh): 14 s (bands at 20 k-points) and 23 s (bands at 45 k-points) on 4 vCPUs (AMD EPYC).", "r²SCAN single point with band energies, 3 runs (14 atoms, 6×6×6 k-mesh): from 8 s (bands at 84 k-points) to 24 s (bands at 320 k-points) on 16 vCPUs (AMD EPYC), summing to 54 s.", "BoltzTraP2, band interpolation and Boltzmann transport, 3 runs (14 atoms, 7 bands): from 3 s (20 irreducible k-points) to 4 s (84 irreducible k-points) on 4 vCPUs (AMD EPYC), summing to 10 s.", "Together these used 18 vCPU-minutes."]}}